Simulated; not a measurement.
{"formula": "C13H16ClCuN3O3", "space_group": "P-1", "property": "magnetic ground state among collinear orders", "method": {"name": "r²SCAN+rVV10", "program": "dft", "known_error": "On insulators without a U in our tests, it told rightly whether a magnet has a net moment or is an antiferromagnet in 124 of 135, missed measured ordered moments by 0.4 μB on average, and gave an order to 9 of 22 that really have none. Its competing phases and elements may have used any of our builds. Put on one zero, their energies agreed within 0.13 meV per atom in nine of ten, but about one magnetic run in fifty ended in another state."}, "notes": ["The moments are spins alone, and a site's is that within a sphere whose radius is about 0.4 of its atom's shortest bond.", "A label such as N1 counts that element's sites, in the structure's order.", "r²SCAN binds monovalent Cu in oxides too weakly against divalent Cu and the metal, by about 0.1 eV for each Cu atom in our test against measurement. So it makes Cu₂O unstable against CuO and Cu, though the real one is stable. r²SCAN binds monovalent Cu in halides too weakly against divalent Cu and the metal, by 0.3 to 0.5 eV for each Cu atom in our tests against measurement. So it makes the real CuCl, CuBr and CuI unstable, and halides with less Cu too stable.", "Without a U, the gap in r²SCAN+rVV10 of a compound with moments on an open d shell can be several times too narrow."], "caution": "Some of these results are doubtful; see the notes after them.", "values": {"magnetic_order": "antiferromagnetic", "kind_of_order_is_decided_in_this_method": false, "net_moment_μB_per_formula_unit": 0.0, "site_moments_μB": {"N1": [0.05, -0.05], "N2": [0.06, -0.06], "Cu": [0.65, -0.65], "O1": [0.06, -0.06], "O2": [0.06, -0.06]}, "list_of_orders": [{"order": "the ground state's order (spins opposed in all of the Cu–Cu pairs at 5.02 Å, all at 6.55 Å, all at 7.03 Å and all at 8.44 Å)", "energy_meV_per_magnetic_atom": -0.2}, {"order": "spins opposed in all of the Cu–Cu pairs at 5.02 Å, none at 6.55 Å, all at 7.03 Å and all at 8.44 Å", "energy_meV_per_magnetic_atom": -0.1}, {"order": "spins opposed in all of the Cu–Cu pairs at 5.02 Å, all at 6.55 Å, none at 7.03 Å and all at 8.44 Å", "energy_meV_per_magnetic_atom": -0.1}, {"order": "spins opposed in none of the Cu–Cu pairs at 5.02 Å, none at 6.55 Å, all at 7.03 Å and all at 8.44 Å", "energy_meV_per_magnetic_atom": -0.1}, {"order": "parallel spins", "energy_meV_per_magnetic_atom": 0}]}, "structure": {"cell": {"a": 7.109, "b": 8.771, "c": 11.415, "alpha": 101.65, "beta": 99.15, "gamma": 94.7}, "sites": [["N", "2i", 0.1856, 0.1558, 0.4913], ["N", "2i", 0.1955, 0.8543, 0.3349], ["N", "2i", 0.3073, 0.9319, 0.5473], ["H", "2i", 0.0839, 0.3568, 0.4538], ["H", "2i", 0.103, 0.7721, 0.1505], ["H", "2i", 0.144, 0.6036, 0.9301], ["H", "2i", 0.1613, 0.1794, 0.9594], ["H", "2i", 0.164, 0.5092, 0.6684], ["H", "2i", 0.1949, 0.5047, 0.1464], ["H", "2i", 0.2005, 0.9017, 0.0245], ["H", "2i", 0.2871, 0.2494, 0.0837], ["H", "2i", 0.3146, 0.3725, 0.8287], ["H", "2i", 0.3368, 0.633, 0.8522], ["H", "2i", 0.3393, 0.4406, 0.3424], ["H", "2i", 0.381, 0.6656, 1.0115], ["H", "2i", 0.3797, 0.9157, 0.9374], ["H", "2i", 0.3806, 0.8945, 0.6196], ["H", "2i", 0.3834, 0.0992, 0.7646], ["H", "2i", 0.3877, 0.6507, 0.534], ["Cu", "2i", 0.122, 0.0608, 0.3181], ["C", "2i", 0.1037, 0.8751, 0.8379], ["C", "2i", 0.1513, 0.3062, 0.5265], ["C", "2i", 0.1686, 0.74, 0.2327], ["C", "2i", 0.1966, 0.3894, 0.645], ["C", "2i", 0.2187, 0.5916, 0.2311], ["C", "2i", 0.2452, 0.8468, 0.9402], ["C", "2i", 0.268, 0.0839, 0.5762], ["C", "2i", 0.2774, 0.6766, 0.9331], ["C", "2i", 0.274, 0.8213, 0.4404], ["C", "2i", 0.2806, 0.3141, 0.7334], ["C", "2i", 0.2991, 0.557, 0.3411], ["C", "2i", 0.3171, 0.1616, 0.6992], ["C", "2i", 0.3262, 0.6713, 0.4462], ["O", "2i", 0.0347, 0.0066, 0.8489], ["O", "2i", 0.0492, 0.7784, 0.7372], ["O", "2i", 0.2218, 0.2788, 0.0114], ["Cl", "2i", 0.412, 0.1636, 0.2475]], "relaxed_in": "r²SCAN+rVV10", "starting_structure": "a measured one from the Crystallography Open Database"}, "ground_state": {"method": "r²SCAN+rVV10", "program": "dft", "energy_above_hull_meV_per_atom": 172}, "notes_on_the_results": {"notes": ["By their coarse meshes of k-points, the list's energies can be several meV off.", "The lowest orders that were compared lie within 1 meV per magnetic atom of each other, so in this method the crystal would order only below about 10 K, if at all, unless other pairs of spins couple more strongly.", "Its volume ends 8% smaller than in the measured structure from which it began. The calculation leaves out thermal and zero-point expansion.", "The magnetic order is undecided, since the lowest states are too close to rank with confidence. One of them has a net moment of 1.0 μB per formula unit, and the values are for another. Spins are opposed in all of the Cu–Cu pairs at 5.02 Å and in all at 6.55 Å. The spins form alternating (001) layers, 4.0 to 7.0 Å apart.", "This is the lowest state found from 17 collinear starts. The list's distances and energies, per Cu, are from rougher runs with fewer k-points, on the structure relaxed from parallel spins. With the full k-points, and relaxed only where that promised a gain, this state lies 0.2 meV per Cu below parallel spins. Relaxing this order promised next to no gain, so its structure is the one to which the parallel start relaxed. The gap depends on the order: in r²SCAN+rVV10 and on the same k-points, another state, with a net moment of 1.0 μB per formula unit, has a gap that is 0.08 eV narrower. The list leaves out further states, from −0.1 up."]}}